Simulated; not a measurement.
{"formula": "MnGe5Cl12", "space_group": "C2/m", "property": "band gap", "method": {"name": "HSE06, without phonons or spin–orbit coupling", "program": "dft", "known_error": "We have no test on such magnets, and in our tests on 44 magnetic insulators of 3d metals HSE06 missed the measured gap by 0.7 eV on average."}, "notes": ["Whether the gap is direct is left open, since the calculated cell is nearly 3 copies of a smaller one, whose bands it folds together.", "Excitations within a partly filled d shell can absorb light far below this gap.", "The remaining notes are on the crystal's structure and ground state.", "r²SCAN+U+rVV10 can choose the wrong magnetic order, or give one to a crystal that really has none."], "caution": "The crystal's structure or ground state is in some doubt; see the notes after the results.", "structure": {"cell": {"a": 6.66, "b": 11.536, "c": 11.896, "beta": 100.75}, "sites": [["Mn", "2a", 0, 0, 0], ["Ge", "2d", 0, 0.5, 0.5], ["Ge", "4g", 0, 0.3333, 0], ["Ge", "4h", 0, 0.1668, 0.5], ["Cl", "4i", 0.124, 0, 0.3733], ["Cl", "4i", 0.2781, 0, 0.8785], ["Cl", "8j", 0.1998, 0.1595, 0.1215], ["Cl", "8j", 0.1243, 0.3336, 0.372]], "relaxed_in": "r²SCAN+U+rVV10 (U = 1.7 eV on Mn)", "starting_structure": "a calculated one from the Alexandria database"}, "values": {"band_gap_eV": 3.49, "gap_type": null, "least_direct_gap_eV": null, "sizes_of_the_largest_moments_within_atomic_spheres_μB": {"Mn": 4.51}}, "ground_state": {"method": "r²SCAN+U+rVV10", "program": "dft", "energy_above_hull_meV_per_atom": 78, "band_gap_eV": 2.86, "magnetic_order": "ferromagnetic", "kind_of_order_is_decided_in_this_method": false}, "notes_on_the_results": {"notes": ["The remaining notes are on the crystal's structure and ground state.", "The magnetic order is undecided, since the lowest states are too close to rank with confidence."]}, "run_times": {"this_property": ["HSE06 single point with band energies (18 atoms, 24 k-points, bands at 4 k-points, spin-polarised): 56 s on 16 vCPUs (Intel Xeon)."]}}